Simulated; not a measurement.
{"material": "amorphous Si₃₃Te₆₇", "family": "selector and phase-change alloys", "design": {"base": "Te", "second": "Si", "second_percent": 33, "third": null, "third_percent": 0, "fourth": null, "fourth_percent": 0}, "nominal_atomic_percent": {"Si": 33.0, "Te": 67.0}, "method": "A learned potential (a NEP) cooled 6 melts of about 100 atoms (starting temperature 1200 K) at 0.7 K/ps, under 0.3 GPa, and another, PET-MAD, annealed them. r²SCAN+rVV10 then relaxed each glass's atoms and volume at 0 K. The melts were cooled under a load, which was chosen to bring six trial glasses near their measured densities. So fast a quench leaves more disorder than a real glass has, and the composition may really crystallise or unmix. VASP then calculated the cells in r²SCAN+rVV10 at one k-point, without spin. A cell counts as relaxed if no force is over 0.15 eV/Å. A learned potential proposes how the ions follow a strain or a field, and directions in which it slides are pinned. That can leave one cell's modulus a fifth too high. The moduli are Voigt's averages, an upper bound. Neighbours are counted within 0.4 Å of the sum of their covalent radii but not across four-membered rings, and their means are over the atoms. The mean bond length averages each kind of bond's median. The formation energy is from the elements' crystals and molecules, whose runs had their own cutoff and k-meshes, with no correction. The electrons' responses are plain r²SCAN's. The spectrum is of independent electrons on a finer mesh, with the empty bands raised by HSE06's shift. Tauc's line is fitted where α is 100,000 to 400,000 per cm. The index is at 1550 nm, from that spectrum alone. The index leaves out the defects' absorption, below the Tauc gap or under 0.25 eV in r²SCAN. A nearly gapless cell's index can be a fifth from the others'.", "check_against_measurements": {"summary": "Against measurements on chalcogenide films and glasses, this method's mean error, and its root-mean-square error in a change, were: density 3% low and 4% (32 cases, and 1 with no value); Young's modulus 14% low and 20% (32 cases); index 7% high and 11% (18 cases); dielectric constant κ 4% high and 24% (8 cases, and 2 with no value); Tauc gap 22% low and 29% (27 cases). Over amorphous materials of all sorts, they were 1% high and 2% for 50 bond lengths, and 1% high and 13% for 53 coordination numbers. Between like materials the Tauc gap did no better than predicting no change. There were too few cases to judge dielectric constant κ. No formation energy or thermal conductivity was compared.", "properties": {"density": {"bar": "met", "least_change_taken_as_resolved": "10%"}, "Young's modulus": {"bar": "missed, with an error in a change of 20%, against a bar of 13% and 44% for predicting no change", "least_change_taken_as_resolved": "22%"}, "refractive index": {"bar": "missed, with an error in a change of 11%, against a bar of 3.5% and 22% for predicting no change", "least_change_taken_as_resolved": "13%"}, "mean bond length": {"bar": "missed, with an error in a change of 2.7% among films, against a bar of 2% and 22% for predicting no change", "least_change_taken_as_resolved": "4%"}, "mean coordination number": {"bar": "missed, with an error in a change of 13% (15% among films), against a bar of 10% and 69% for predicting no change", "least_change_taken_as_resolved": "17%"}}, "failed": {"Tauc gap, between like materials": "an error in a change of 29%, against a bar of 9% and 24% for predicting no change"}}, "remarks": ["Tauc's line is fitted to the cells' mean r²SCAN spectrum of independent electrons, raised by that much, where α is 100,000 to 400,000 cm⁻¹."], "density_g_per_cm3": {"mean": 4.34, "standard_error": 0.024, "cells": 6}, "youngs_modulus_gpa": {"mean": 16.452, "standard_error": 0.491, "cells": 6}, "refractive_index": {"mean": 2.893, "standard_error": 0.026, "cells": 4}, "static_dielectric_constant": {"mean": 10.589, "standard_error": 0.362, "cells": 4}, "tauc_gap_ev": {"mean": 1.297, "standard_error": 0.042, "cells": 4}, "mean_coordination": {"mean": 2.673, "standard_error": 0.004, "cells": 6}, "mean_bond_length_angstrom": {"mean": 2.542, "standard_error": 0.001, "cells": 6}, "formation_energy_ev_per_atom": {"mean": 0.019, "standard_error": 0.002, "cells": 6}, "reuss_lower_bound_on_youngs_modulus_gpa": 14.842, "neighbours": {"Si": {"Si": {"number": 0.667, "median_distance_angstrom": 2.353}, "Te": {"number": 3.328, "median_distance_angstrom": 2.531}}, "Te": {"Si": {"number": 1.639, "median_distance_angstrom": 2.531}, "Te": {"number": 0.383, "median_distance_angstrom": 2.8}}}, "spectrum": {"note": "Near and below the gap it includes the defect states that so fast a quench leaves.", "photon_energy_ev": [0.3, 0.8, 1.3, 1.8, 2.3, 2.8, 3.3, 3.8, 4.3], "epsilon_2": [0.0, 0.0, 0.249, 2.075, 5.153, 7.542, 8.064, 8.115, 8.79]}, "notes_on_the_results": {"remarks": ["HSE06's highest filled and lowest empty levels at Γ, which may be a defect's, lie 1.22, 1.18, 1.31, 1.31 eV apart in the cells. It puts the six levels on each side of the gap 0.43 eV further apart, on average, than r²SCAN does.", "The cells' own indices are 2.825, 2.912, 2.882, 2.950, and those cells' mean density is 4.359 g/cm³."]}, "run_times": ["melt and quench on a learned NEP in LAMMPS, and an anneal on PET-MAD-S 1.6, 6 runs (100 atoms): 842 to 1,155 s each on 4 vCPUs (AMD EPYC).", "r²SCAN+rVV10 relaxation in VASP, 6 runs (100 atoms): 373 to 2,117 s each on 16 vCPUs (AMD EPYC, Intel Xeon).", "r²SCAN response to a field in VASP, 4 runs (100 atoms): 985 to 1,985 s each on 16 vCPUs (AMD EPYC, Intel Xeon).", "r²SCAN+rVV10 force constants in VASP, 4 runs (100 atoms): 432 to 917 s each on 16 vCPUs (AMD EPYC, Intel Xeon).", "r²SCAN+rVV10 elastic constants in VASP, 6 runs (100 atoms): 802 to 1,339 s each on 16 vCPUs (AMD EPYC, Intel Xeon).", "HSE06 levels in VASP, 4 runs (100 atoms): 133 to 202 s each on 16 vCPUs (AMD EPYC, Intel Xeon).", "r²SCAN optical spectrum in VASP, 4 runs (100 atoms): 479 to 814 s each on 16 vCPUs (AMD EPYC)."]}